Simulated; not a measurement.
{"series": "Crystals of M(C5Me5)(CH6B)3 (C5Me5 is Cc1c(C)c(C)[c-](C)c1C; CH6B is [BH3-]C)", "what_changes": "the metal M, or the crystal's form", "about": "These values are gathered from the members' own records, and the series may have further members that aren't given here. A pair of members is compared in the methods that have both. The methods disagree on it if two put it in opposite orders, each by more than any stated margin, and it's otherwise too close to tell if one is within that margin. Signs are counted likewise. A percentage is null where the mean size is within the margin. Agreement between methods doesn't show that they're right.", "quantities": [{"quantity": "the static energy of sublimation, in kJ/mol", "methods_and_checks": ["Plane-wave PAW DFT in VASP 6.6.1, at 520 eV, without spin–orbit coupling. rev-vdW-DF2 relaxed the crystal, with its cell and in its starting symmetry unless a mode at Γ proved clearly unstable, and the free molecule. r²SCAN-D4, r²SCAN+rVV10 and, in all but the dearest crystals, PBE0-D4 are single points on those structures. The compound is taken to stay this crystal and to evaporate whole: melting, other crystal forms, the loss of a ligand and decomposition weren't calculated, so a value doesn't show that it can be sublimed. In a check against measurements, rev-vdW-DF2 met our marks for enthalpies and temperatures, but missed our mark for changes between like compounds. They're mostly halides, carbonyls, cyclopentadienyls and β-diketonates, with no amide or alkoxide. Some vibrations, single points and gases' shapes were redone after its first scores. On 69 measured crystals the enthalpy's mean error was 13% in rev-vdW-DF2, 13% in r²SCAN-D4, 19% in r²SCAN+rVV10 and 11% in PBE0-D4, with biases of +8%, +3%, +17% and +3%. Part of that is the measurements', as two of one compound differ by 13% on average, in the 39 that have several. In rev-vdW-DF2 the change between 92 like pairs was off by 14 kJ/mol (81% of its mean size), with the right sign in 40 of the 53 changes of 10 kJ/mol or more. On 29, the kelvins at which a measured pressure is reached were off by 8%, 12%, 8% and 12%, in that order of methods, and the pressures by a mean 1.0, 1.6, 1.0 and 1.7 powers of ten. For the 16 metal-organics, hypothetical packings included, log10 of the calculated pressure over the measured one averaged +1.2, +1.9, +0.1 and +2.4, and 9 M(acac)3's entropies of sublimation were 12 to 20% too high, which r²SCAN+rVV10's high enthalpies offset. Hypothetical packings were off by 24% in 25 enthalpies and 15% in 6 temperatures, in rev-vdW-DF2. The worst temperature, ZrBr4's, was off by -44%."], "members": [{"member": "Zr(C5Me5)(CH6B)3 in P4_3, COD 7003810", "rev-vdW-DF2": 118.3, "r²SCAN-D4": 96.2, "r²SCAN+rVV10": 113.2, "PBE0-D4": 94.7}, {"member": "Hf(C5Me5)(CH6B)3 in P4_3, hypothetical, packed as its analogue in COD 7003810", "rev-vdW-DF2": 118.4, "r²SCAN-D4": 96.2, "r²SCAN+rVV10": 113.4, "PBE0-D4": 94.8}], "agreement": {"margin": 2.0, "all methods": {"on_each_member's_sign": {"agree": 2, "disagree": 0}, "on_each_pair's_order": {"agree": 0, "disagree": 0, "too_close_to_tell": 1}}, "r²SCAN-D4 against rev-vdW-DF2": {"on_each_member's_sign": {"agree": 2, "disagree": 0}, "on_each_pair's_order": {"agree": 0, "disagree": 0, "too_close_to_tell": 1}, "mean_difference": -22.1, "mean_absolute_difference_as_percent_of_the_mean_size": 18.7, "mean_absolute_difference_in_changes_between_members_as_percent_of_their_mean_size": null}, "r²SCAN+rVV10 against rev-vdW-DF2": {"on_each_member's_sign": {"agree": 2, "disagree": 0}, "on_each_pair's_order": {"agree": 0, "disagree": 0, "too_close_to_tell": 1}, "mean_difference": -5.05, "mean_absolute_difference_as_percent_of_the_mean_size": 4.3, "mean_absolute_difference_in_changes_between_members_as_percent_of_their_mean_size": null}, "PBE0-D4 against rev-vdW-DF2": {"on_each_member's_sign": {"agree": 2, "disagree": 0}, "on_each_pair's_order": {"agree": 0, "disagree": 0, "too_close_to_tell": 1}, "mean_difference": -23.6, "mean_absolute_difference_as_percent_of_the_mean_size": 19.9, "mean_absolute_difference_in_changes_between_members_as_percent_of_their_mean_size": null}}}]}